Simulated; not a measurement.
{"formula": "Ag2UO2(PO4)2", "space_group": "C2/m", "property": "refractive index and optical absorption", "method": {"name": "r²SCAN by independent particles, moved to HSE06's gap, without excitons, local fields, phonons or spin–orbit coupling", "program": "dft", "known_error": "We have no test on magnets, and in our tests on 54 other crystals with direct gaps over 1.2 eV, it missed the refractive index measured below the gap by 3% on average."}, "notes": ["The onsets share the error of HSE06's gap. We have no test on such magnets, and in our tests on 44 magnetic insulators of 3d metals HSE06 missed the measured gap by 0.7 eV on average.", "The remaining notes are on the crystal's structure and ground state.", "r²SCAN can choose the wrong magnetic order, or give one to a crystal that really has none."], "caution": "The crystal's structure or ground state is in some doubt; see the notes after the results.", "structure": {"cell": {"a": 14.067, "b": 6.13, "c": 5.293, "beta": 105.11}, "sites": [["Ag", "4e", 0.25, 0.25, 0], ["U", "2c", 0, 0, 0.5], ["P", "4i", 0.3567, 0, 0.5736], ["O", "4i", 0.0849, 0, 0.8186], ["O", "4i", 0.2877, 0, 0.2895], ["O", "4i", 0.2891, 0, 0.7652], ["O", "8j", 0.0838, 0.2901, 0.3833]], "relaxed_in": "r²SCAN", "starting_structure": "a guess, made by putting other elements into another crystal's structure, and relaxing or resizing it with learned potentials"}, "values": {"refractive_index_at_long_wavelengths": 2.06, "electronic_permittivity": 4.24, "refractive_index_at_589_nm": 2.61, "refractive_index_at_589_nm_by_polarisation": {"nearly perpendicular to the bc plane": 1.96, "along b": 2.8, "at 3° from c": 2.96}, "birefringence_at_long_wavelengths": 0.375, "birefringence_at_589_nm": 0.992, "abbe_number": null, "onset_of_direct_absorption_at_1_per_μm_eV": 2.3, "onset_above_band_gap_eV": 0.11, "onset_of_direct_absorption_at_10_per_μm_eV": 2.3, "direct_absorption_at_589_nm_per_μm": 0, "efficiency_of_an_ideal_solar_cell_0.5_μm_thick_by_direct_absorption_percent": 15.4}, "ground_state": {"method": "r²SCAN", "program": "dft", "energy_above_hull_meV_per_atom": 0, "magnetic_order": "antiferromagnetic"}, "notes_on_the_results": {"notes": ["Every transition is moved up by 1.43 eV, which makes the least direct gap 2.30 eV, as in HSE06. The band gap in HSE06 is 2.18 eV, and without phonons nothing is absorbed between the two.", "The transition across r²SCAN's least direct gap is weak: its Kane energy 2|p|²/m is 0.27 eV, as a mean over polarisations. Several states lie at each end, and the Kane energy is summed over those at one end. No transition at that point up to 3.0 eV higher has a mean Kane energy of 1 eV. But absorption is strong just above that gap, so the transition across the least direct gap doesn't describe the edge.", "Up to 9 eV, the mean ε₂, smoothed by 0.1 eV, has peaks of 6.9 at 2.4 eV, 3.0 at 3.5 eV and 2.6 at 4.8 eV.", "The mean index doesn't rise from 656 nm to 486, where it is 2.36 and 1.27, so it has no Abbe number.", "Sunlight (AM1.5G) offers 10.9 mA/cm² above the band gap of 2.18 eV, of which a film 500 nm thick on a mirror, with no reflection at its front, absorbs 8.9 by direct transitions. With only the radiative loss of a perfect absorber with that gap, a film's efficiency would be 15.4%. That is as uncertain as the absorption near the edge.", "The shift exceeds the gap that it corrects, so the strength of the absorption near the edge is uncertain. Where that absorption is strong, the index is uncertain too, even at long wavelengths. In a magnet one shift for all transitions is crude, and those within an ion's own shell, which colour many such crystals, are missing. Local fields, which are strong in a molecule or a molecular ion, would lower the index most along its bonds, and can halve the birefringence. If p, d or f levels of uranium form a band edge, spin–orbit coupling mixes them, which can brighten a weak or forbidden transition, though not one that parity forbids. r²SCAN misplaces the f levels of uranium, so the transitions from or to them are unreliable.", "The remaining notes are on the crystal's structure and ground state.", "Without a U, the gap in r²SCAN of a compound with moments on an open d shell can be several times too narrow."]}, "run_times": {"this_property": ["HSE06 single point with band energies (30 atoms, 24 k-points, bands at 3 k-points, spin-polarised): 9.2 min on 16 vCPUs (AMD EPYC).", "r²SCAN single point with independent-particle optics, 2 runs (30 atoms, 120 k-points, spin-polarised): 48 s (1 k-point for the optics, 63 empty bands) and 22 min (117 empty bands, k·p interpolation between the k-points) on 16 vCPUs (AMD EPYC).", "Together these used 8.5 vCPU-hours."]}}